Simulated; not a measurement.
{"material": "amorphous Hf₂Sc₂O₇ on monolayer WSe₂", "family": "amorphous insulators on monolayer channels", "design": {"channel": "WSe2", "host": "Hf", "guest": "Sc", "share": 0.5, "nitrogen": 0}, "what": "one periodic stack of amorphous Hf₂Sc₂O₇ and monolayer WSe₂, with two interfaces", "formula": "Hf22Sc22W12H8O81Se24", "method": "A stack is periodic, with one perfect trigonal prismatic sheet of 12 formula units between the two faces of a film of the insulator. The film was melted and quenched alone by the learned potential PET-MAD, with every mass set to 25 u, and four hydrogens on each face, which extra anions balance (two H₂O in an oxide). Restraints kept it within 21 Å, the anions apart, and each hydrogen on an anion near its face. That potential, with D3's dispersion, laid the sheet on the film and set the stack's height. Then r²SCAN+rVV10 relaxed its atoms for up to about eight steps at Γ, and r²SCAN at one other k-point lined up the sheet and the film's middle by the potentials at their atoms. The insulator's edges are medians over 6 cells of the glass alone, which PET-MAD quenched and r²SCAN relaxed. They are from PBE0 with 1/ε∞ of exact exchange, in one snapshot of PET-MAD's zero-point and 300 K vibrations. The sheet is cut from the 2H crystal, as r²SCAN+rVV10 relaxes that. Its edges are the free sheet's in HSE06, each moved as spin–orbit coupling moves r²SCAN's. The code is our DFT code, but for the crystal, the spin–orbit shifts and the glass's ε∞, which are VASP's.", "check_against_measurements": {"summary": "This method failed its check, against 20 barriers for holes by photoemission on MoS₂ and WS₂ of one or more layers. A change of insulator was 1.31 eV off (root mean square), where 0.5 was allowed and predicting no change gives 1.28. The values were 1.0 eV off, and the worst, one each of TiO₂ and ZnO, 2.5 eV. Three changes of channel on silica were 0.95 eV off, against 0.57. Six conduction edges by internal photoemission were from 0.4 eV too low to 1.4 eV too high. These figures are from before hydrogen was tethered to the anions in the melt. The channel's gap, which the barrier for electrons subtracts, is unchecked, as are the density, the permittivity and the bonds.", "properties": {}}, "caveats": ["The barriers rest on the dipoles of the film's faces, which the potential and the assumed amount of hydrogen set, and the standard errors leave that out. The potential feels no long-range field, and nothing keeps a film unpolarised. So a stack's barriers are for the film's middle, between faces whose own can differ by 2 eV. An insulator that is grown on a sheet may meet it quite differently, and its screening of the sheet's gap isn't included.", "A stack has a gap if r²SCAN gives it over 0.3 eV at its one k-point. The others are averaged in, and the mean is unsound if they are the majority.", "By our own rule, a cell is partly crystallised if its cations' strongest Bragg peak is over half a perfect crystal's. Glassy ones have 0.15 to 0.4 of it, and some lie between.", "The hybrid's gaps of these glasses can miss those of real films by about 2 eV either way. Silica's is 9.9 eV against a measured 8.9 (Afanas'ev and Stesmans, 2000).", "The quick quench leaves defects in some films, such as molecules of water, or silicon with under four anions."], "this_stack": {"electron_barrier_ev": 2.187, "hole_barrier_ev": 2.126, "r2scan_gap_at_one_k_point_ev": 2.252}, "mean_of_all_stacks": {"electron_barrier_ev": 2.032, "hole_barrier_ev": 2.284, "percent_with_a_gap": 100.0}, "partly_crystallised": false, "strongest_bragg_peak_of_the_cations": 0.408, "closest_pair_across_without_hydrogen": {"atoms": "Se–O", "angstrom": 2.96}, "hydrogens_on_no_anion": 0, "oxygens_with_two_or_more_hydrogens": 0, "quench_ps": 14.1, "structure_from_learned_potential": {"lattice_angstrom": [[11.424, 0.0, 0.0], [-5.712, 9.894, 0.0], [0.0, 0.0, 23.107]], "sites_fractional": [["W", 0.1703, 0.6384, 0.0583], ["Se", 0.838, 0.3065, 0.9861], ["Se", 0.8367, 0.305, 0.1306], ["W", 0.338, 0.9739, 0.0571], ["Se", 0.0008, 0.6366, 0.9878], ["Se", 0.0039, 0.64, 0.1303], ["W", 0.1701, 0.1408, 0.0576], ["Se", 0.8376, 0.8068, 0.9865], ["Se", 0.8369, 0.8065, 0.13], ["W", 0.336, 0.4728, 0.0581], ["Se", 0.0039, 0.1404, 0.9856], ["Se", 0.0045, 0.1401, 0.1303], ["W", 0.5052, 0.8065, 0.0574], ["Se", 0.17, 0.4727, 0.986], ["Se", 0.171, 0.4735, 0.1306], ["W", 0.5055, 0.3066, 0.0573], ["Se", 0.17, 0.973, 0.9859], ["Se", 0.1713, 0.9749, 0.1287], ["W", 0.6709, 0.6393, 0.0576], ["Se", 0.3376, 0.3067, 0.986], ["Se", 0.3392, 0.3073, 0.1289], ["W", 0.8378, 0.9739, 0.058], ["Se", 0.5022, 0.6377, 0.9861], ["Se", 0.5049, 0.6399, 0.1293], ["W", 0.6716, 0.1394, 0.0574], ["Se", 0.337, 0.8056, 0.986], ["Se", 0.3389, 0.8073, 0.1286], ["W", 0.8354, 0.4707, 0.0589], ["Se", 0.5049, 0.1398, 0.985], ["Se", 0.5048, 0.1389, 0.1285], ["W", 0.0033, 0.8066, 0.0582], ["Se", 0.6716, 0.4733, 0.9855], ["Se", 0.6696, 0.4727, 0.1301], ["W", 0.0043, 0.3065, 0.0584], ["Se", 0.6716, 0.9728, 0.9853], ["Se", 0.6705, 0.9729, 0.1299], ["Hf", 0.9552, 0.2637, 0.7993], ["O", 0.4237, 0.5721, 0.6177], ["O", 0.507, 0.8602, 0.5831], ["O", 0.7755, 0.4112, 0.5826], ["O", 0.6146, 0.5928, 0.7816], ["Hf", 0.7541, 0.5749, 0.3462], ["O", 0.3618, 0.392, 0.8423], ["O", 0.8148, 0.9714, 0.5471], ["O", 0.016, 0.226, 0.5333], ["O", 0.2866, 0.1432, 0.789], ["Sc", 0.6516, 0.6879, 0.4456], ["Hf", 0.2984, 0.9819, 0.4847], ["O", 0.3585, 0.3447, 0.6964], ["Hf", 0.1734, 0.8215, 0.6966], ["O", 0.847, 0.8323, 0.4607], ["Hf", 0.7813, 0.7521, 0.8196], ["O", 0.9498, 0.0529, 0.3853], ["O", 0.0575, 0.0386, 0.4818], ["Hf", 0.0025, 0.8995, 0.4011], ["Sc", 0.791, 0.4948, 0.4997], ["Sc", 0.7162, 0.2344, 0.6883], ["O", 0.7868, 0.1508, 0.7589], ["Sc", 0.3215, 0.6693, 0.6065], ["O", 0.3123, 0.8748, 0.7602], ["O", 0.2065, 0.6791, 0.3298], ["Hf", 0.1286, 0.1947, 0.3447], ["O", 0.4524, 0.6965, 0.4262], ["O", 0.1279, 0.7566, 0.8751], ["Sc", 0.3025, 0.0613, 0.3032], ["O", 0.5949, 0.3788, 0.3463], ["O", 0.1878, 0.2872, 0.4207], ["Sc", 0.4536, 0.4999, 0.546], ["O", 0.3657, 0.5432, 0.7604], ["O", 0.5222, 0.8159, 0.7948], ["O", 0.4683, 0.4703, 0.4536], ["O", 0.1286, 0.4955, 0.4137], ["O", 0.6509, 0.7355, 0.8758], ["O", 0.7276, 0.1801, 0.3488], ["Hf", 0.5572, 0.2887, 0.5695], ["Sc", 0.5395, 0.6773, 0.3034], ["O", 0.3892, 0.4962, 0.3363], ["O", 0.6521, 0.5246, 0.6806], ["Sc", 0.4241, 0.1028, 0.7477], ["O", 0.6906, 0.712, 0.3602], ["O", 0.421, 0.9939, 0.3321], ["Sc", 0.9451, 0.953, 0.6786], ["Hf", 0.9998, 0.5894, 0.8335], ["Sc", 0.0653, 0.4149, 0.5017], ["O", 0.2749, 0.8243, 0.6209], ["O", 0.4293, 0.0797, 0.5527], ["Hf", 0.4518, 0.3749, 0.292], ["Sc", 0.4967, 0.32, 0.4249], ["Sc", 0.8588, 0.1444, 0.5988], ["O", 0.0896, 0.6319, 0.7582], ["O", 0.3608, 0.2883, 0.5699], ["O", 0.0952, 0.3844, 0.7444], ["O", 0.24, 0.2589, 0.2627], ["O", 0.6192, 0.3077, 0.4841], ["Hf", 0.3666, 0.815, 0.2835], ["O", 0.8949, 0.4862, 0.3607], ["Hf", 0.311, 0.4982, 0.4184], ["Sc", 0.6911, 0.4623, 0.7562], ["O", 0.0692, 0.0376, 0.609], ["O", 0.4502, 0.2128, 0.2481], ["Hf", 0.2457, 0.3213, 0.7645], ["O", 0.4513, 0.9628, 0.4471], ["Hf", 0.4713, 0.006, 0.6241], ["Sc", 0.6666, 0.8209, 0.6059], ["O", 0.8319, 0.9071, 0.7657], ["O", 0.7266, 0.5575, 0.4317], ["Sc", 0.6773, 0.9445, 0.7319], ["O", 0.0429, 0.8728, 0.7277], ["Sc", 0.4689, 0.6031, 0.8404], ["O", 0.55, 0.8643, 0.3226], ["O", 0.9181, 0.2973, 0.6547], ["O", 0.3001, 0.6358, 0.8504], ["Hf", 0.3097, 0.6931, 0.771], ["O", 0.5826, 0.7686, 0.6867], ["O", 0.2852, 0.7405, 0.5157], ["Sc", 0.5008, 0.5648, 0.6972], ["Hf", 0.4861, 0.8251, 0.4929], ["O", 0.3286, 0.1596, 0.4634], ["O", 0.2613, 0.4531, 0.5076], ["O", 0.6755, 0.9585, 0.4455], ["O", 0.4054, 0.6874, 0.2474], ["O", 0.1119, 0.5278, 0.5884], ["Hf", 0.8848, 0.0647, 0.4687], ["Hf", 0.5871, 0.0098, 0.379], ["O", 0.7977, 0.9978, 0.6591], ["O", 0.5771, 0.7136, 0.5241], ["O", 0.6155, 0.5569, 0.2718], ["O", 0.3004, 0.0276, 0.6755], ["O", 0.9479, 0.4013, 0.8488], ["O", 0.1484, 0.8527, 0.4261], ["O", 0.1154, 0.0082, 0.3297], ["Sc", 0.2503, 0.1691, 0.648], ["Hf", 0.8024, 0.5802, 0.6255], ["Sc", 0.9569, 0.887, 0.5472], ["Sc", 0.0878, 0.0255, 0.7907], ["O", 0.2418, 0.632, 0.6864], ["Hf", 0.033, 0.4876, 0.6779], ["Hf", 0.0953, 0.696, 0.5559], ["O", 0.6013, 0.268, 0.7635], ["O", 0.3418, 0.2296, 0.3525], ["O", 0.0363, 0.2947, 0.3189], ["O", 0.997, 0.559, 0.4854], ["Sc", 0.0624, 0.645, 0.3995], ["O", 0.9029, 0.676, 0.5464], ["O", 0.5512, 0.0251, 0.7054], ["O", 0.8272, 0.7826, 0.6241], ["O", 0.9786, 0.8785, 0.8546], ["O", 0.0157, 0.6621, 0.6434], ["O", 0.5371, 0.2194, 0.6505], ["O", 0.107, 0.1388, 0.7144], ["O", 0.6781, 0.1297, 0.6027], ["O", 0.9471, 0.7282, 0.3572], ["O", 0.0721, 0.1903, 0.8223], ["O", 0.8351, 0.597, 0.8189], ["O", 0.8381, 0.4545, 0.7038], ["Sc", 0.2034, 0.2267, 0.5043], ["O", 0.2571, 0.896, 0.2456], ["O", 0.1434, 0.8877, 0.5411], ["Hf", 0.9129, 0.3212, 0.3689], ["O", 0.6286, 0.5013, 0.5611], ["O", 0.899, 0.2533, 0.449], ["H", 0.5327, 0.2095, 0.25], ["H", 0.1882, 0.5884, 0.3216], ["H", 0.1994, 0.2779, 0.2301], ["H", 0.1797, 0.8504, 0.2206], ["H", 0.3591, 0.3216, 0.866], ["H", 0.2136, 0.7686, 0.8881], ["H", 0.0334, 0.8476, 0.8745], ["H", 0.5276, 0.8607, 0.8309]]}, "structure_after_r2scan": {"lattice_angstrom": [[11.424, 0.0, 0.0], [-5.712, 9.894, 0.0], [0.0, 0.0, 23.107]], "sites_fractional": [["W", 0.1308, 0.5749, 0.054], ["Se", 0.7972, 0.2414, 0.9815], ["Se", 0.7975, 0.2419, 0.1265], ["W", 0.2982, 0.9097, 0.0547], ["Se", 0.9624, 0.5742, 0.9825], ["Se", 0.9637, 0.5741, 0.1266], ["W", 0.1303, 0.0772, 0.0543], ["Se", 0.7995, 0.7424, 0.9823], ["Se", 0.7967, 0.7417, 0.1267], ["W", 0.2971, 0.4088, 0.0536], ["Se", 0.9637, 0.0757, 0.9814], ["Se", 0.9637, 0.0762, 0.1267], ["W", 0.4651, 0.7426, 0.0545], ["Se", 0.1307, 0.4089, 0.9811], ["Se", 0.1312, 0.4086, 0.1264], ["W", 0.4646, 0.2425, 0.0536], ["Se", 0.1314, 0.9107, 0.9834], ["Se", 0.1296, 0.9096, 0.1261], ["W", 0.6313, 0.5756, 0.0537], ["Se", 0.297, 0.2418, 0.9814], ["Se", 0.2984, 0.243, 0.1258], ["W", 0.7978, 0.9089, 0.0541], ["Se", 0.4639, 0.5757, 0.9818], ["Se", 0.4643, 0.5747, 0.1263], ["W", 0.6313, 0.0752, 0.0541], ["Se", 0.299, 0.7434, 0.9831], ["Se", 0.2973, 0.7417, 0.1264], ["W", 0.7965, 0.4076, 0.0541], ["Se", 0.4643, 0.0749, 0.9816], ["Se", 0.466, 0.077, 0.126], ["W", 0.9638, 0.7415, 0.0547], ["Se", 0.631, 0.409, 0.9811], ["Se", 0.6305, 0.409, 0.1261], ["W", 0.9643, 0.2424, 0.0539], ["Se", 0.6312, 0.909, 0.9818], ["Se", 0.6313, 0.9088, 0.1268], ["Hf", 0.9606, 0.2744, 0.8001], ["O", 0.4293, 0.5854, 0.6188], ["O", 0.5158, 0.8766, 0.5845], ["O", 0.786, 0.4297, 0.5839], ["O", 0.6173, 0.6052, 0.782], ["Hf", 0.7685, 0.594, 0.3474], ["O", 0.3656, 0.4011, 0.8433], ["O", 0.8279, 0.9907, 0.5476], ["O", 0.0299, 0.2455, 0.5341], ["O", 0.293, 0.1551, 0.7915], ["Sc", 0.6665, 0.7085, 0.4469], ["Hf", 0.3116, 0.0005, 0.486], ["O", 0.3672, 0.3583, 0.6982], ["Hf", 0.1816, 0.8356, 0.6985], ["O", 0.8621, 0.8514, 0.4616], ["Hf", 0.7834, 0.763, 0.8205], ["O", 0.9642, 0.0724, 0.386], ["O", 0.0703, 0.0586, 0.4826], ["Hf", 0.0166, 0.9195, 0.4013], ["Sc", 0.8039, 0.5123, 0.5004], ["Sc", 0.725, 0.249, 0.6897], ["O", 0.7949, 0.1642, 0.7582], ["Sc", 0.3302, 0.6855, 0.6088], ["O", 0.3174, 0.8882, 0.7633], ["O", 0.2224, 0.6998, 0.3316], ["Hf", 0.1435, 0.2152, 0.345], ["O", 0.4645, 0.716, 0.4289], ["O", 0.1248, 0.7516, 0.879], ["Sc", 0.3202, 0.0815, 0.3043], ["O", 0.6072, 0.3991, 0.3475], ["O", 0.2033, 0.3075, 0.4208], ["Sc", 0.4652, 0.519, 0.5468], ["O", 0.3698, 0.5554, 0.7613], ["O", 0.5284, 0.8282, 0.7954], ["O", 0.4806, 0.489, 0.4546], ["O", 0.1413, 0.5143, 0.4141], ["O", 0.6525, 0.7453, 0.8771], ["O", 0.7448, 0.1996, 0.3507], ["Hf", 0.5676, 0.3078, 0.5704], ["Sc", 0.5611, 0.7019, 0.3028], ["O", 0.4096, 0.5237, 0.3375], ["O", 0.6616, 0.542, 0.6809], ["Sc", 0.4303, 0.1121, 0.7516], ["O", 0.7061, 0.7326, 0.3616], ["O", 0.436, 0.0148, 0.3361], ["Sc", 0.9554, 0.97, 0.6803], ["Hf", 0.9958, 0.5937, 0.8335], ["Sc", 0.079, 0.4349, 0.5032], ["O", 0.2833, 0.8411, 0.6222], ["O", 0.4386, 0.0986, 0.5545], ["Hf", 0.4667, 0.3983, 0.2924], ["Sc", 0.5091, 0.3391, 0.4254], ["Sc", 0.8707, 0.1612, 0.5999], ["O", 0.0961, 0.6448, 0.7605], ["O", 0.3722, 0.3065, 0.5705], ["O", 0.1002, 0.3982, 0.7462], ["O", 0.2557, 0.2971, 0.2638], ["O", 0.6303, 0.3258, 0.4853], ["Hf", 0.3855, 0.8363, 0.2866], ["O", 0.9081, 0.5064, 0.3623], ["Hf", 0.3258, 0.5197, 0.419], ["Sc", 0.6947, 0.4739, 0.7566], ["O", 0.0791, 0.0557, 0.6104], ["O", 0.4547, 0.2339, 0.246], ["Hf", 0.2513, 0.3342, 0.7653], ["O", 0.468, 0.986, 0.4503], ["Hf", 0.4801, 0.0232, 0.6255], ["Sc", 0.6785, 0.8406, 0.6066], ["O", 0.8369, 0.9189, 0.7667], ["O", 0.7391, 0.576, 0.4329], ["Sc", 0.6831, 0.9579, 0.7329], ["O", 0.0519, 0.8882, 0.7288], ["Sc", 0.4719, 0.6113, 0.842], ["O", 0.5653, 0.8831, 0.3272], ["O", 0.9279, 0.3145, 0.6553], ["O", 0.3078, 0.6471, 0.8526], ["Hf", 0.3146, 0.7051, 0.7735], ["O", 0.59, 0.7833, 0.6866], ["O", 0.296, 0.7627, 0.5159], ["Sc", 0.5079, 0.5796, 0.6984], ["Hf", 0.4982, 0.8448, 0.4947], ["O", 0.3405, 0.177, 0.4633], ["O", 0.2743, 0.4737, 0.508], ["O", 0.6895, 0.9775, 0.4473], ["O", 0.4298, 0.7176, 0.2466], ["O", 0.1229, 0.5466, 0.5892], ["Hf", 0.8981, 0.0851, 0.469], ["Hf", 0.6025, 0.0315, 0.3815], ["O", 0.807, 0.0135, 0.6602], ["O", 0.5903, 0.7328, 0.5257], ["O", 0.6332, 0.5775, 0.2721], ["O", 0.3107, 0.0433, 0.6779], ["O", 0.9483, 0.4083, 0.8496], ["O", 0.1619, 0.8719, 0.4271], ["O", 0.1322, 0.0292, 0.3299], ["Sc", 0.2613, 0.1844, 0.649], ["Hf", 0.8115, 0.6001, 0.6255], ["Sc", 0.9684, 0.9056, 0.5477], ["Sc", 0.0954, 0.038, 0.7934], ["O", 0.2495, 0.6496, 0.6883], ["Hf", 0.0396, 0.5031, 0.6794], ["Hf", 0.1069, 0.7157, 0.5571], ["O", 0.6072, 0.2793, 0.7643], ["O", 0.3551, 0.2503, 0.3516], ["O", 0.0507, 0.3153, 0.3194], ["O", 0.0105, 0.5786, 0.4862], ["Sc", 0.0772, 0.6657, 0.4009], ["O", 0.9141, 0.694, 0.5468], ["O", 0.557, 0.0386, 0.7068], ["O", 0.8379, 0.801, 0.6244], ["O", 0.9824, 0.8853, 0.8552], ["O", 0.0231, 0.6775, 0.6449], ["O", 0.5486, 0.237, 0.6505], ["O", 0.1168, 0.1532, 0.7159], ["O", 0.6884, 0.1437, 0.6051], ["O", 0.9612, 0.7482, 0.3582], ["O", 0.078, 0.2022, 0.8231], ["O", 0.8347, 0.6072, 0.8192], ["O", 0.8466, 0.4667, 0.7076], ["Sc", 0.216, 0.2462, 0.5046], ["O", 0.291, 0.9251, 0.2438], ["O", 0.1548, 0.907, 0.5422], ["Hf", 0.9293, 0.3431, 0.3701], ["O", 0.6405, 0.5212, 0.5615], ["O", 0.9138, 0.2741, 0.45], ["H", 0.5341, 0.2289, 0.2362], ["H", 0.2028, 0.6079, 0.3246], ["H", 0.2145, 0.3371, 0.2408], ["H", 0.2267, 0.8918, 0.2123], ["H", 0.3645, 0.3278, 0.8643], ["H", 0.2126, 0.7616, 0.8872], ["H", 0.0363, 0.853, 0.8748], ["H", 0.5386, 0.8704, 0.8327]]}, "definitions": "The barrier for holes is the channel's valence edge less the insulator's, and that for electrons is the insulator's conduction edge less the channel's. By our own rule, the glass's valence edge passes over one filled level for every 20 anions, which in oxides usually puts it 0.2 to 0.7 eV under the highest, and with nitrogen can put it further. Its conduction edge passes over up to as many empty levels that are spread over fewer than ten atoms.", "run_times": ["r²SCAN and HSE06 on the channel in our DFT code, 2 runs (3 to 12 atoms): 24 to 45 s each on 16 vCPUs (AMD EPYC, Intel Xeon).", "melt, quench and vibrations of the glass with PET-MAD, 6 runs (99 atoms): 1,914 to 2,050 s each on 4 vCPUs (AMD EPYC).", "r²SCAN relaxation of the glass in our DFT code, 6 runs (99 atoms): 105 to 473 s each on 16 vCPUs (AMD EPYC, Intel Xeon).", "levels of the glass in our DFT code, once with HSE06 and twice with dielectric-dependent PBE0, 6 runs (99 atoms): 345 to 867 s each on 16 vCPUs (AMD EPYC, Intel Xeon).", "melt and quench of the film with PET-MAD, 16 runs (133 atoms): 2,034 to 2,488 s each on 4 vCPUs (AMD EPYC).", "relaxation of the sheet on the film with PET-MAD and D3, 16 runs (169 atoms): 428 to 717 s each on 4 vCPUs (AMD EPYC).", "r²SCAN+rVV10 relaxation of the stack in our DFT code, 16 runs (169 atoms): 106 to 193 s each on 16 vCPUs (AMD EPYC)."]}